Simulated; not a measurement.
{"formula": "C16H20O3S", "space_group": "Cc", "property": "spin–orbit splittings at the band edges", "method": {"name": "r²SCAN with spin–orbit coupling", "program": "dft", "known_error": "In our tests on 11 semiconductors with no atom heavier than tellurium, r²SCAN's split-off energies were typically 5% under the measured ones (in Carrier and Wei, arXiv:cond-mat/0403409), while its gaps are usually too narrow, and its spin splittings have had only one test against measurement (Sakano et al., arXiv:1205.3005)."}, "notes": ["The bands, and so the gap, were made self-consistent with spin–orbit coupling, with no atom moved.", "Coordinates of k are in the reciprocal axes of the conventional cell.", "The remaining notes are on the crystal's structure and ground state.", "In a crystal of molecules, the gap in r²SCAN+rVV10 was typically 35 to 45% narrower than by G₀W₀ in our tests."], "values": {"r²SCAN_gap_without_the_coupling_eV": 3.04, "r²SCAN_gap_with_the_coupling_eV": 3.04, "valence_top_at": "zone-boundary point k = (0.5, 0.5, 0)", "conduction_bottom_at": "zone-boundary point k = (0.5, 0.5, 0)", "valence_spin_splitting_meV": 0, "valence_spin_splitting_coefficient_α_eV_Å": "under 0.05", "conduction_spin_splitting_meV": 0, "conduction_spin_splitting_coefficient_α_eV_Å": "under 0.05"}, "structure": {"cell": {"a": 5.503, "b": 15.476, "c": 17.063, "beta": 96.19}, "sites": [["C", "4a", 0, -0.0008, 0], ["C", "4a", 0.0396, 0.058, 0.1331], ["C", "4a", 0.0835, 0.1211, 0.2639], ["C", "4a", 0.1095, 0.2706, 0.9674], ["C", "4a", 0.1236, 0.0044, 0.0741], ["C", "4a", 0.1509, 0.3367, 0.1043], ["C", "4a", 0.1683, 0.0665, 0.2088], ["C", "4a", 0.1743, 0.3983, 0.2415], ["C", "4a", 0.1939, 0.4, 0.5382], ["C", "4a", 0.2351, 0.3401, 0.673], ["C", "4a", 0.2472, 0.2704, 0.0495], ["C", "4a", 0.2843, 0.4518, 0.4826], ["C", "4a", 0.2873, 0.336, 0.1868], ["C", "4a", 0.2939, 0.3918, 0.3261], ["C", "4a", 0.3188, 0.394, 0.6144], ["C", "4a", 0.3633, 0.3322, 0.7458], ["H", "4a", -0.021, 0.3836, 0.2402], ["H", "4a", 0.0648, 0.042, 0.4552], ["H", "4a", 0.0266, 0.364, 0.5233], ["H", "4a", 0.0668, 0.3046, 0.6589], ["H", "4a", 0.1338, 0.332, 0.9379], ["H", "4a", 0.1612, 0.4014, 0.0785], ["H", "4a", 0.174, 0.219, 0.9312], ["H", "4a", 0.1909, 0.4646, 0.2204], ["H", "4a", 0.2343, 0.2063, 0.0761], ["H", "4a", 0.2902, 0.0324, 0.5883], ["H", "4a", 0.2832, 0.2706, 0.2113], ["H", "4a", 0.2901, 0.3258, 0.3488], ["H", "4a", 0.3379, 0.0317, 0.2231], ["H", "4a", 0.3003, 0.2912, 0.791], ["H", "4a", 0.3551, 0.1011, 0.3426], ["H", "4a", 0.4419, 0.2829, 0.0456], ["H", "4a", 0.4802, 0.3527, 0.1841], ["H", "4a", 0.4135, 0.2388, 0.4703], ["H", "4a", 0.4821, 0.4155, 0.3333], ["H", "4a", 0.4567, 0.1766, 0.6085], ["O", "4a", 0.1293, 0.456, 0.859], ["O", "4a", 0.2023, 0.1344, 0.336], ["O", "4a", 0.3869, 0.0843, 0.8902], ["S", "4a", 0.1244, 0.4553, 0.3879]], "relaxed_in": "r²SCAN+rVV10", "starting_structure": "a measured one from the Crystallography Open Database"}, "ground_state": {"method": "r²SCAN+rVV10", "program": "dft", "energy_above_hull_meV_per_atom": 134, "magnetic_order": "none"}, "notes_on_the_results": {"notes": ["Without the coupling, neither edge is a threefold level that lies clear of the other bands, so no split-off energy is given.", "Spins at the valence edge: the band's two branches lie within 1 meV of each other. Near the zone-boundary point k = (0.5, 0.5, 0) they have no splitting that is linear in k, or one with a coefficient under 0.05 eV Å.", "Spins at the conduction edge: the band's two branches lie within 1 meV of each other. Near the zone-boundary point k = (0.5, 0.5, 0) they have no splitting that is linear in k, or one with a coefficient under 0.05 eV Å.", "The remaining notes are on the crystal's structure and ground state.", "Its volume ends 5% smaller than in the measured structure from which it began. The calculation leaves out thermal and zero-point expansion."]}, "run_times": {"this_property": ["r²SCAN single point, 2 runs (80 atoms): 16 s (12 k-points) and 45 s (75 k-points) on 16 vCPUs (Intel Xeon).", "r²SCAN single point with band energies, 3 runs (80 atoms, 12 k-points): from 41 s (bands at 24 k-points) to 63 s (bands at 40 k-points) on 16 vCPUs (Intel Xeon), summing to 2.4 min.", "r²SCAN+SOC single point with band energies (80 atoms, 12 k-points, with a search for the band edges over many further k-points): 3.9 min on 16 vCPUs (Intel Xeon).", "Together these used 2.0 vCPU-hours."]}}